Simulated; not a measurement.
{"formula": "Sn2SCl2", "space_group": "P2_1/m", "property": "electric field gradients and quadrupole couplings", "method": {"name": "r²SCAN+rVV10", "program": "dft", "known_error": "In our tests on 74 crystals, 83 quadrupole couplings of various elements lay typically 10% from the measured ones, and within 25% four times in five, though small ones can be far off."}, "notes": ["The gradients are for atoms at rest. Vzz is the tensor's principal value of largest size. A coupling is the size of eQVzz/h, for the isotope's tabulated quadrupole moment Q (Stone, IAEA, INDC(NDS)-0833, 2021). A site's number counts its element's sites in the structure's order.", "Spin–orbit coupling is left out, which can move the gradients at and beside Sn. In our tests it moved some heavy elements' by next to nothing, and Bi's in Bi₂Se₃ by over half.", "The remaining notes are on the crystal's structure and ground state.", "The gap in r²SCAN+rVV10 is typically 20 to 30% too narrow, by our tests."], "caution": "Some of these results are doubtful; see the notes after them.", "values": {"sites": {"Sn1": {"Vzz_1e21_V_per_m2": -18.5, "asymmetry": 0.33}, "Sn2": {"Vzz_1e21_V_per_m2": -10.6, "asymmetry": 0.27}, "S": {"Vzz_1e21_V_per_m2": -2.78, "asymmetry": 0.98, "isotope": "33S", "quadrupole_coupling_size_MHz": 4.67, "highest_NQR_line_MHz": 2.68}, "Cl1": {"Vzz_1e21_V_per_m2": 9.31, "asymmetry": 0.25, "Vzz_axis": "at 21° to its shortest bond (to Sn)", "isotope": "35Cl", "quadrupole_coupling_size_MHz": 18.4, "highest_NQR_line_MHz": 9.29}, "Cl2": {"Vzz_1e21_V_per_m2": -10.8, "asymmetry": 0.02, "Vzz_axis": "at 88° to its shortest bond (to Sn)", "isotope": "35Cl", "quadrupole_coupling_size_MHz": 21.3, "highest_NQR_line_MHz": 10.7}}}, "structure": {"cell": {"a": 5.203, "b": 3.923, "c": 14.764, "beta": 113.92}, "sites": [["Sn", "2e", 0.2293, 0.25, 0.1127], ["Sn", "2e", 0.2062, 0.25, 0.6448], ["S", "2e", 0.1349, 0.25, 0.9247], ["Cl", "2e", 0.7365, 0.25, 0.4876], ["Cl", "2e", 1.0708, 0.25, 0.3046]], "relaxed_in": "r²SCAN+rVV10", "starting_structure": "a calculated one from the Alexandria database"}, "ground_state": {"method": "r²SCAN+rVV10", "program": "dft", "energy_above_hull_meV_per_atom": 80, "magnetic_order": "none"}, "notes_on_the_results": {"notes": ["By Löwdin's projections, Cl1's p orbital along the axis of Vzz holds 1.68 electrons, and the two across it 1.85 each on average; Cl2's p orbital along the axis of Vzz holds 1.94 electrons, and the two across it 1.74 each on average. These counts move charge from anions to cations, so they compare only between sites with like neighbours, and to about 0.03 electron. In our tests an imbalance of under 0.2 electron followed the gradient poorly.", "Where the asymmetry is near 1, Vzz's sign and axis say little.", "The remaining notes are on the crystal's structure and ground state.", "The crystal's relaxation moved far from the starting structure."]}, "run_times": {"this_property": ["r²SCAN+rVV10 single point with electric field gradients (10 atoms, 140 k-points): 10 s on 16 vCPUs (Intel Xeon).", "r²SCAN+rVV10 single point (10 atoms, 140 k-points): 11 s on 16 vCPUs (Intel Xeon).", "Together these used 5.6 vCPU-minutes."]}}